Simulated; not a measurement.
{"formula": "C15H18N2O4S", "space_group": "P-1", "property": "Bader charges", "method": {"name": "r²SCAN+rVV10, with Bader's analysis of the density", "program": "our DFT code", "known_error": "In our tests on over 100 crystals, our DFT code's and VASP's mean charges of an element differed by 0.01 e in the median, and by about 0.3 e at most, in perchlorates, where our DFT code's match a calculation with all the electrons."}, "notes": ["Sites are numbered by element in the order of the structure's list, and are given only where an element's atoms differ by 0.05 e or more.", "A Bader charge is not an oxidation state: in a salt it's usually smaller, and in an alloy it also counts how the atoms share the space.", "Our own script averages the atoms' charges, and gives any maximum of the density on a bond between two like atoms of a non-metal or metalloid to those atoms.", "The remaining notes are on the crystal's structure and ground state.", "In a crystal of molecules, the gap in r²SCAN+rVV10 was typically 35 to 45% narrower than by G₀W₀ in our tests."], "caution": "The crystal's structure or ground state is in some doubt; see the notes after the results.", "structure": {"cell": {"a": 6.241, "b": 10.602, "c": 11.433, "alpha": 75.77, "beta": 89.22, "gamma": 81.74}, "sites": [["C", "2i", 0.004, 0.045, 0.16], ["C", "2i", 0.0787, 0.4764, 0.2421], ["C", "2i", 0.1056, 0.5657, 0.3246], ["C", "2i", 0.1123, 0.4731, 0.846], ["C", "2i", 0.1128, 0.6741, 0.6105], ["C", "2i", 0.1928, 0.9738, 0.7681], ["C", "2i", 0.2319, 0.0987, 0.7052], ["C", "2i", 0.2544, 0.852, 0.4738], ["C", "2i", 0.2863, 0.4502, 0.1755], ["C", "2i", 0.344, 0.8623, 0.7673], ["C", "2i", 0.3149, 0.9397, 0.0841], ["C", "2i", 0.4222, 0.1091, 0.642], ["C", "2i", 0.425, 1.0025, 0.3583], ["C", "2i", 0.4133, 0.8021, 0.0825], ["C", "2i", 0.4656, 0.1266, 0.2946], ["H", "2i", 0.031, 0.1273, 0.4398], ["H", "2i", 0.0415, 0.417, 0.6256], ["H", "2i", 0.0805, 0.3826, 0.9096], ["H", "2i", 0.1425, 0.6597, 0.2697], ["H", "2i", 0.1312, 0.5454, 0.8973], ["H", "2i", 0.1157, 0.1843, 0.7065], ["H", "2i", 0.2405, 0.5231, 0.3884], ["H", "2i", 0.2618, 0.4522, 0.7999], ["H", "2i", 0.2723, 0.3773, 0.1243], ["H", "2i", 0.2631, 0.9997, -0.0057], ["H", "2i", 0.3081, 0.7671, 0.8174], ["H", "2i", 0.3159, 0.5414, 0.1128], ["H", "2i", 0.2977, 0.7553, 0.0431], ["H", "2i", 0.3466, 0.211, 0.2948], ["H", "2i", 0.4241, 0.4162, 0.2387], ["H", "2i", 0.4252, 0.991, 0.122], ["H", "2i", 0.4413, 0.1958, 0.9718], ["H", "2i", 0.4585, 0.7437, 0.1737], ["O", "2i", 0.0553, 0.3432, 0.318], ["O", "2i", 0.0492, 0.1513, 0.1053], ["O", "2i", 0.1263, 0.9302, 0.1588], ["O", "2i", 0.2651, 0.5919, 0.601], ["N", "2i", 0.0936, 0.8034, 0.5449], ["N", "2i", 0.243, 0.9779, 0.4238], ["S", "2i", 0.4871, 0.7507, 0.4451]], "relaxed_in": "r²SCAN+rVV10", "starting_structure": "a measured one from the Crystallography Open Database"}, "values": {"mean_charges_e": {"C": 0.39, "H": 0.07, "O": -1.19, "N": -1.32, "S": 0.33}, "charges_of_unlike_sites_e": {"C1": 1.62, "C2": 0.42, "C3": -0.03, "C4": -0.03, "C5": 2.16, "C6": -0.01, "C7": 0.01, "C8": 1.06, "C9": -0.02, "C10": -0.03, "C11": 0.44, "C12": -0.23, "C13": 0.47, "C14": -0.02, "C15": -0.01, "H1": 0.52, "H2": 0.03, "H3": 0.04, "H4": 0.03, "H5": 0.02, "H6": 0.09, "H7": 0.05, "H8": 0.04, "H9": 0.03, "H10": 0.04, "H11": 0.07, "H12": 0.02, "H13": 0.02, "H14": 0.11, "H15": 0.03, "H16": 0.05, "H17": 0.04, "H18": 0.02, "O1": -1.15, "O2": -1.23, "O3": -1.15, "O4": -1.23}, "mean_basin_volumes_Å3": {"C": 8.4, "H": 6.4, "O": 15.8, "N": 14.0, "S": 25.5}}, "ground_state": {"method": "r²SCAN+rVV10", "program": "our DFT code", "energy_above_hull_meV_per_atom": 157, "magnetic_order": "none"}, "notes_on_the_results": {"notes": ["The remaining notes are on the crystal's structure and ground state.", "The crystal's relaxation moved far from the starting structure.", "Its volume ends 8% smaller than in the measured structure from which it began. The calculation leaves out thermal and zero-point expansion."]}, "run_times": {"this_property": ["Our DFT code, r²SCAN+rVV10 single point with Bader charges (80 atoms, 72 k-points): 1.8 min on 16 vCPUs (Intel Xeon)."]}}